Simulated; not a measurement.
{"formula": "MnSn2(BO3)2", "space_group": "C2/m", "property": "Mössbauer parameters", "of": {"nucleus": "119Sn"}, "method": {"name": "r²SCAN+rVV10", "program": "dft", "known_error": "In our tests its isomer shifts missed 27 measured ones by 0.12 mm/s on average, and its splittings were typically a quarter off, and too large for tin(II)."}, "notes": ["Those differ slightly, which adds to the error of any difference between the runs, and can by itself fail a check.", "The parameters are for atoms at rest. Velocities are for the γ ray of 23.87 keV. They are calculated without the U, on the structure and in the magnetic order that r²SCAN+U+rVV10 gave. The splitting has the sign of eQVzz, for the excited level's tabulated quadrupole moment Q of −132 mb (Stone, IAEA, INDC(NDS)-0833, 2021).", "The hyperfine field rests on the calculated magnetic order, leaves out its orbital and dipolar parts, and isn't given as a value. At Sb in Pd₂MnSb it was 15% too large (Phys. Rev. C 13, OSTI 7362589).", "The isomer shift is against CaSnO₃ or SnO₂, from the density at the nucleus by a straight line that is fitted to the measured shifts of 27 sites. How well it ranks similar crystals hasn't been tested.", "Spin–orbit coupling is left out, which can move the gradients at and beside Sn. In our tests it moved some heavy elements' by next to nothing, and Bi's in Bi₂Se₃ by over half.", "The gradients are those of the magnetic state, whose order, uneven filling of the orbitals or slight distortion can give a site a gradient or an asymmetry that the structure's symmetry forbids.", "The remaining notes are on the crystal's structure and ground state.", "In our tests on oxides of divalent Mn or Ni, the gap in r²SCAN with a U was mostly too narrow, by up to 1.8 eV.", "r²SCAN+U+rVV10 can choose the wrong magnetic order, or give one to a crystal that really has none."], "caution": "The crystal's structure or ground state is in some doubt; see the notes after the results.", "values": {"sites": {"Sn": {"isomer_shift_mm_per_s": 3.11, "quadrupole_splitting_mm_per_s": 2.19, "Vzz_1e21_V_per_m2": -26.3, "asymmetry": 0.19, "Vzz_axis": "at 51° to its shortest bond (to O)", "contact_hyperfine_field_T": null}}}, "structure": {"cell": {"a": 8.235, "b": 5.677, "c": 6.223, "beta": 96.29}, "sites": [["Mn", "2a", 0, 0, 0], ["Sn", "4i", 0.2966, 0, 0.6755], ["B", "4i", 0.4001, 0, 0.156], ["O", "4i", 0.2617, 0, 0.0133], ["O", "8j", -0.0186, 0.2952, 0.2271]], "relaxed_in": "r²SCAN+U+rVV10 (U = 1.7 eV on Mn)", "starting_structure": "a calculated one from the Alexandria database"}, "ground_state": {"method": "r²SCAN+U+rVV10", "program": "dft", "energy_above_hull_meV_per_atom": 156, "magnetic_order": "antiferromagnetic"}, "notes_on_the_results": {"notes": ["At Sn the calculation gives a contact hyperfine field of size 0.7 T.", "By Löwdin's projections, Sn's valence shell holds 1.66 s and 1.36 p electrons, of which the p orbital along the axis of Vzz holds 0.61 electrons, and the two across it 0.38 each on average. These counts move charge from anions to cations, so they compare only between sites with like neighbours, and to about 0.03 electron. In our tests such counts followed large changes of a gradient, but not always those of about 10%. In a few test crystals an s electron was worth about +3.6 mm/s of shift, and a p electron −0.4.", "The remaining notes are on the crystal's structure and ground state.", "The crystal's relaxation moved far from the starting structure."]}, "run_times": {"this_property": ["r²SCAN+rVV10 single point, 2 runs (22 atoms, spin-polarised): 9 s (40 k-points) and 24 s (140 k-points) on 16 vCPUs (AMD EPYC).", "r²SCAN+rVV10 single point with electric field gradients (22 atoms, 140 k-points, spin-polarised): 43 s on 16 vCPUs (AMD EPYC).", "r²SCAN+rVV10 single point (22 atoms, 140 k-points, spin-polarised): 50 s on 16 vCPUs (AMD EPYC).", "Together these used 34 vCPU-minutes."]}}